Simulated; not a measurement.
{"material": "ZrMo₂ on Si(111)", "family": "metallic compounds on silicon and germanium", "design": {"semiconductor": "Si", "face": "(111)", "contact": "ZrMo2"}, "name": "ZrMo₂ on Si(111)", "semiconductor": "Si", "semiconductor_face": "(111)", "contact": "ZrMo2", "contact_structure": "relaxed from COD 1522745", "contact_space_group": "Fd-3m", "spin": "none, so any magnetic order is left out", "terminating_element": null, "segregated_element": null, "method": "Periodic cells of alternating semiconductor and contact, each with two interfaces and its own orientation of the contact, which takes the strain. The learned potential PET-MAD chose each cell's endings and arrangement. Our DFT code then relaxed all but the semiconductor's middle in r²SCAN (PAW, 480 eV). A barrier joins r²SCAN's Fermi level to the bulk's HSE06 band edges through the electrostatic potential in that middle, with spin–orbit coupling in the valence edge. It and the interface energy are means of the cell's two interfaces. The interface energy is against the bulk semiconductor and the strained contact, whose strain energy is the learned potential's, at the chemical potentials given, which are in the middle of any range that is left free, and against the pure element for any added atoms. That with no reservoir has each cell at the potentials that favour it least, of those that the two crystals allow. A relaxation has settled once its forces are under 0.12 eV/Å and the next step promises under 0.03 eV, or once they are under 0.35 eV/Å and two steps have gained under 0.03 eV.", "check_against_measurements": {"summary": "This method failed its comparison with measurements on such contacts. Against published barriers of 12 compound contacts on Si and Ge, half of them sputtered nitrides and most with one reading, it was 0.30 eV off (root mean square). The difference between two contacts was 0.36 eV off, which is worse than the 0.26 eV of predicting none, and had the right sign in only 7 of 18 pairs that differ by 0.2 eV or more. Three of the nitrides, including the worst miss, had an amorphous layer at the interface, which the calculation lacks, but it fails without them too. SiGe and interface energies are unchecked. So these values are this method's, and aren't known to be a real contact's.", "properties": {}}, "notes": ["every interface is clean and at 0 K; the search lets the outer 3 to 4 Å of each crystal mix, which for a reactive metal can take up most or all of the contact, as that may be only 11 Å thick", "the search is short and can miss the lowest arrangement, and the barriers have no image lowering or band bending", "the k-mesh is shifted to leave out the zone's centre, so states at a band's very edge aren't sampled; a negative barrier means that the Fermi level lies in the band, and its size is rough", "VASP supplied the band edges' small steps from the k-mesh to the true extrema, and the spin–orbit shift"], "caution": "Some of these results are doubtful; see the notes after them.", "electron_barrier_eV": 0.26, "hole_barrier_eV": 0.86, "hse06_band_gap_eV": 1.12, "interface_energy_J_per_m2": -0.12, "interface_energy_with_no_reservoir_J_per_m2": 0.04, "values_are": "means over the cells", "cells_without_a_result": 0, "barrier_standard_error_eV": 0.1, "barrier_standard_error_is": "from the 0.14 eV by which such a contact's cells usually scatter", "chemical_potentials_against_the_elements_eV": {"Si": 0.0, "Zr": -0.2, "Mo": -0.1}, "cells": [{"contact_face": "(111)", "contact_strains_percent": [-5.2, -5.2], "area_angstrom2": 89.7, "formula": "Mo51Si108Zr35", "electron_barrier_eV": 0.3, "hole_barrier_eV": 0.82, "interface_energy_J_per_m2": -0.14, "rough_electron_barriers_at_the_semiconductors_upper_and_lower_faces_from_the_field_in_its_middle_eV": [0.4, 0.2], "k_mesh": [4, 4, 1], "largest_force_eV_per_angstrom": 0.05, "relaxation_settled": true, "thickest_mixed_layer_angstrom": 3.0, "contact_atoms": 86, "contact_atoms_over_3.6_angstrom_from_the_semiconductors": 57, "structure_from_the_learned_potential": {"lattice_angstrom": [[-1.923, 9.993, 0.0], [-7.693, -6.662, 0.0], [-0.08, -0.827, 39.507]], "species": ["Mo", "Mo", "Mo", "Mo", "Mo", "Mo", "Mo", "Mo", "Mo", "Mo", "Mo", "Mo", "Zr", "Zr", "Zr", "Zr", "Mo", "Mo", "Mo", "Mo", "Zr", "Zr", "Zr", "Zr", "Si", "Si", "Si", "Si", "Si", "Si", "Si", "Si", "Si", "Si", "Si", "Zr", "Si", "Zr", "Si", "Si", "Si", "Si", "Si", "Si", "Si", "Si", "Si", "Si", "Si", "Si", "Si", "Si", "Si", "Si", "Si", "Si", "Si", "Si", "Si", "Si", "Si", "Si", "Si", "Si", "Si", "Si", "Si", "Si", "Si", "Si", "Si", "Si", "Si", "Si", "Si", "Si", "Si", "Si", "Si", "Si", "Si", "Si", "Si", "Si", "Si", "Si", "Si", "Si", "Si", "Si", "Si", "Si", "Si", "Si", "Si", "Si", "Si", "Si", "Si", "Si", "Si", "Si", "Si", "Si", "Si", "Si", "Si", "Si", "Si", "Si", "Si", "Si", "Si", "Si", "Si", "Si", "Si", "Si", "Si", "Si", "Si", "Si", "Zr", "Si", "Si", "Si", "Si", "Si", "Si", "Si", "Si", "Si", "Si", "Si", "Zr", "Zr", "Zr", "Zr", "Mo", "Mo", "Mo", "Si", "Zr", "Zr", "Zr", "Zr", "Mo", "Mo", "Mo", "Mo", "Mo", "Mo", "Mo", "Mo", "Mo", "Mo", "Mo", "Mo", "Zr", "Zr", "Zr", "Zr", "Mo", "Mo", "Mo", "Mo", "Zr", "Zr", "Zr", "Zr", "Mo", "Mo", "Mo", "Mo", "Mo", "Mo", "Mo", "Mo", "Mo", "Mo", "Mo", "Mo", "Zr", "Zr", "Zr", "Zr", "Mo", "Mo", "Mo", "Mo", "Zr", "Zr", "Zr", "Zr"], "cartesian_positions_angstrom": [[-4.904, 3.862, -15.475], [-2.491, 3.016, -15.472], [-7.789, -4.477, -15.468], [-7.306, 4.693, -15.46], [-9.234, 3.003, -15.439], [-5.374, 6.374, -15.449], [-4.429, 1.345, -15.436], [-8.25, -1.964, -15.431], [-3.449, 8.016, -15.417], [-3.943, -1.132, -15.409], [-8.725, 0.52, -15.382], [-6.343, -0.302, -15.376], [-5.863, -2.772, -13.75], [-2.933, 5.518, -13.749], [-2.043, 0.504, -13.693], [-6.824, 2.191, -13.686], [-3.98, 2.702, -13.183], [-6.888, -5.694, -13.168], [-2.892, -2.194, -13.099], [-7.739, -0.571, -12.999], [-5.841, 4.993, -12.642], [-1.012, 3.234, -12.61], [-2.015, 8.274, -12.349], [-4.928, 0.032, -12.247], [-6.284, -4.208, -11.341], [-4.508, -2.535, -11.294], [-3.546, 4.234, -11.304], [-2.896, 1.683, -11.174], [-1.611, 5.75, -11.13], [-7.705, 3.364, -11.104], [-3.942, 6.63, -10.977], [-5.41, 2.616, -10.982], [-2.529, -0.76, -10.956], [-0.556, 0.672, -10.923], [-7.297, 0.856, -10.937], [-6.88, -1.879, -10.254], [-1.721, 3.483, -10.057], [-6.122, 5.368, -9.567], [-3.785, -0.146, -8.554], [-0.101, 0.127, -8.471], [-7.693, 0.12, -8.42], [-3.884, 6.654, -8.396], [-5.721, 3.113, -8.285], [-5.879, -3.33, -7.984], [-1.984, 3.302, -7.845], [-1.97, 7.851, -7.609], [-5.687, 0.94, -7.483], [-3.854, -2.242, -7.458], [-7.771, 4.336, -7.467], [-2.009, 1.008, -7.443], [-3.943, 4.466, -7.436], [-7.77, -2.098, -7.403], [-7.693, -2.221, -5.104], [-1.923, 7.773, -5.104], [-5.77, 1.11, -5.104], [-7.693, 4.442, -5.104], [-1.923, 1.11, -5.104], [-3.846, 4.442, -5.104], [-3.846, -2.221, -5.104], [-5.77, -1.11, -4.318], [-7.693, 2.221, -4.318], [-3.846, 2.221, -4.318], [-5.77, 5.552, -4.318], [-7.693, -4.442, -4.318], [-1.923, 5.552, -4.318], [-1.923, -1.11, -4.318], [-5.77, -1.11, -1.963], [-7.693, 2.221, -1.963], [-3.846, 2.221, -1.963], [-5.77, 5.552, -1.963], [-7.693, -4.442, -1.963], [-1.923, 5.552, -1.963], [-1.923, -1.11, -1.963], [-3.846, 0.0, -1.178], [-5.77, 3.331, -1.178], [-1.923, 3.331, -1.178], [-3.846, 6.662, -1.178], [-5.77, -3.331, -1.178], [-7.693, 0.0, -1.178], [-1.923, 9.993, -1.178], [-3.846, 0.0, 1.178], [-5.77, 3.331, 1.178], [-1.923, 3.331, 1.178], [-3.846, 6.662, 1.178], [-5.77, -3.331, 1.178], [-7.693, 0.0, 1.178], [-1.923, 9.993, 1.178], [-1.923, 1.11, 1.963], [-3.846, 4.442, 1.963], [-7.693, -2.221, 1.963], [-1.923, 7.773, 1.963], [-3.846, -2.221, 1.963], [-5.77, 1.11, 1.963], [-7.693, 4.442, 1.963], [-1.923, 1.11, 4.318], [-3.846, 4.442, 4.318], [-7.693, -2.221, 4.318], [-1.923, 7.773, 4.318], [-3.846, -2.221, 4.318], [-5.77, 1.11, 4.318], [-7.693, 4.442, 4.318], [-7.693, -4.442, 5.104], [-1.923, 5.552, 5.104], [-5.77, -1.11, 5.104], [-7.693, 2.221, 5.104], [-1.923, -1.11, 5.104], [-3.846, 2.221, 5.104], [-5.77, 5.552, 5.104], [-3.811, 2.329, 7.393], [-1.931, 5.502, 7.446], [-7.712, -4.504, 7.461], [-1.96, -0.997, 7.481], [-5.836, -1.174, 7.483], [-5.768, 5.595, 7.499], [-7.664, 2.204, 7.505], [-3.779, 6.758, 8.167], [-3.976, 0.164, 8.18], [-5.703, 3.35, 8.284], [-7.764, -0.051, 8.314], [-9.59, 3.291, 8.388], [-1.875, 3.291, 8.403], [-5.857, -3.441, 8.398], [-3.984, -2.118, 9.681], [-8.724, -0.225, 10.532], [-5.061, 3.13, 10.566], [-8.351, -2.834, 10.594], [-2.467, 2.188, 10.596], [-4.446, 0.404, 10.591], [-3.463, 7.127, 10.59], [-7.902, -5.329, 10.634], [-9.286, 2.178, 10.634], [-6.296, -1.087, 10.676], [-7.371, 3.866, 10.714], [-5.418, 5.503, 10.791], [-5.961, -3.642, 11.706], [-6.878, 1.406, 11.961], [-2.08, -0.362, 11.955], [-3.028, 4.705, 11.977], [-4.01, 1.934, 12.514], [-7.84, -1.391, 12.586], [-8.871, 3.586, 12.684], [-5.018, 6.952, 12.703], [-1.131, 2.49, 13.169], [-4.933, -0.893, 13.162], [-5.956, 4.196, 13.204], [-2.1, 7.457, 13.231], [-2.568, -1.693, 14.854], [-5.442, 1.64, 14.863], [-4.497, -3.349, 14.86], [-4.012, 5.807, 14.86], [-3.052, 0.814, 14.874], [-6.896, -2.528, 14.889], [-7.356, -0.032, 14.887], [-3.53, 3.311, 14.887], [-1.605, 4.96, 14.918], [-6.428, -5.005, 14.931], [-7.849, 2.471, 14.936], [-0.659, -0.016, 14.942], [-5.928, 4.158, 16.605], [-2.1, 7.46, 16.611], [-4.96, -0.868, 16.587], [-1.136, 2.48, 16.619], [-2.077, -0.292, 17.187], [-5.954, -3.639, 17.195], [-3.046, 4.687, 17.201], [-6.894, 1.362, 17.179], [-4.017, 1.917, 17.77], [-7.856, -1.409, 17.783], [-4.976, 6.918, 17.752], [-8.819, 3.583, 17.793], [-1.614, 1.083, 19.486], [-5.454, -2.24, 19.48], [-2.571, 6.088, 19.492], [-6.419, 2.748, 19.474], [-3.054, 8.579, 19.486], [-6.896, 5.255, 19.482], [-2.09, 3.588, 19.495], [-5.936, 0.252, 19.479], [-3.534, -0.582, 19.474], [-7.379, -3.907, 19.495], [-4.493, 4.421, 19.48], [-8.343, 1.084, 19.491], [-4.021, 1.917, 21.18], [-7.858, -1.402, 21.204], [-4.979, 6.923, 21.189], [-8.823, 3.583, 21.188], [-2.095, 7.479, 21.798], [-5.936, 4.14, 21.758], [-1.132, 2.47, 21.761], [-4.977, -0.85, 21.792], [-2.104, -0.31, 22.362], [-5.938, -3.618, 22.351], [-3.044, 4.706, 22.356], [-6.906, 1.356, 22.368]]}, "structure_relaxed_in_r2scan": {"lattice_angstrom": [[-1.923, 9.993, 0.0], [-7.693, -6.662, 0.0], [-0.053, -0.838, 39.562]], "species": ["Mo", "Mo", "Mo", "Mo", "Mo", "Mo", "Mo", "Mo", "Mo", "Mo", "Mo", "Mo", "Zr", "Zr", "Zr", "Zr", "Mo", "Mo", "Mo", "Mo", "Zr", "Zr", "Zr", "Zr", "Si", "Si", "Si", "Si", "Si", "Si", "Si", "Si", "Si", "Si", "Si", "Zr", "Si", "Zr", "Si", "Si", "Si", "Si", "Si", "Si", "Si", "Si", "Si", "Si", "Si", "Si", "Si", "Si", "Si", "Si", "Si", "Si", "Si", "Si", "Si", "Si", "Si", "Si", "Si", "Si", "Si", "Si", "Si", "Si", "Si", "Si", "Si", "Si", "Si", "Si", "Si", "Si", "Si", "Si", "Si", "Si", "Si", "Si", "Si", "Si", "Si", "Si", "Si", "Si", "Si", "Si", "Si", "Si", "Si", "Si", "Si", "Si", "Si", "Si", "Si", "Si", "Si", "Si", "Si", "Si", "Si", "Si", "Si", "Si", "Si", "Si", "Si", "Si", "Si", "Si", "Si", "Si", "Si", "Si", "Si", "Si", "Si", "Si", "Zr", "Si", "Si", "Si", "Si", "Si", "Si", "Si", "Si", "Si", "Si", "Si", "Zr", "Zr", "Zr", "Zr", "Mo", "Mo", "Mo", "Si", "Zr", "Zr", "Zr", "Zr", "Mo", "Mo", "Mo", "Mo", "Mo", "Mo", "Mo", "Mo", "Mo", "Mo", "Mo", "Mo", "Zr", "Zr", "Zr", "Zr", "Mo", "Mo", "Mo", "Mo", "Zr", "Zr", "Zr", "Zr", "Mo", "Mo", "Mo", "Mo", "Mo", "Mo", "Mo", "Mo", "Mo", "Mo", "Mo", "Mo", "Zr", "Zr", "Zr", "Zr", "Mo", "Mo", "Mo", "Mo", "Zr", "Zr", "Zr", "Zr"], "cartesian_positions_angstrom": [[-4.93, 3.887, -15.433], [-2.521, 3.042, -15.436], [-7.807, -4.454, -15.412], [-7.338, 4.721, -15.409], [-9.261, 3.034, -15.401], [-5.402, 6.39, -15.395], [-4.458, 1.367, -15.408], [-8.274, -1.954, -15.38], [-3.477, 8.027, -15.376], [-3.965, -1.126, -15.36], [-8.758, 0.537, -15.368], [-6.375, -0.288, -15.341], [-5.889, -2.759, -13.682], [-2.966, 5.55, -13.722], [-2.068, 0.536, -13.708], [-6.847, 2.215, -13.674], [-4.0, 2.737, -13.12], [-6.914, -5.679, -13.078], [-2.945, -2.15, -12.989], [-7.768, -0.548, -12.955], [-5.879, 5.005, -12.631], [-1.033, 3.268, -12.599], [-2.029, 8.307, -12.458], [-4.953, 0.026, -12.29], [-6.317, -4.188, -11.248], [-4.573, -2.56, -11.178], [-3.596, 4.299, -11.227], [-2.904, 1.686, -11.141], [-1.645, 5.808, -11.079], [-7.7, 3.396, -11.012], [-3.931, 6.67, -10.94], [-5.438, 2.615, -10.947], [-2.567, -0.713, -10.819], [-0.591, 0.657, -10.85], [-7.297, 0.903, -10.907], [-6.962, -1.87, -10.195], [-1.766, 3.487, -10.044], [-6.056, 5.314, -9.509], [-3.748, -0.213, -8.566], [-0.075, 0.121, -8.481], [-7.726, 0.138, -8.462], [-3.852, 6.662, -8.402], [-5.707, 3.063, -8.28], [-5.877, -3.397, -7.965], [-1.97, 3.262, -7.83], [-1.958, 7.864, -7.59], [-5.69, 0.891, -7.514], [-3.859, -2.288, -7.453], [-7.743, 4.279, -7.452], [-1.99, 0.97, -7.438], [-3.921, 4.447, -7.449], [-7.757, -2.136, -7.399], [-7.693, -2.221, -5.104], [-1.923, 7.773, -5.104], [-5.77, 1.11, -5.104], [-7.693, 4.442, -5.104], [-1.923, 1.11, -5.104], [-3.846, 4.442, -5.104], [-3.846, -2.221, -5.104], [-5.77, -1.11, -4.318], [-7.693, 2.221, -4.318], [-3.846, 2.221, -4.318], [-5.77, 5.552, -4.318], [-7.693, -4.442, -4.318], [-1.923, 5.552, -4.318], [-1.923, -1.11, -4.318], [-5.77, -1.11, -1.963], [-7.693, 2.221, -1.963], [-3.846, 2.221, -1.963], [-5.77, 5.552, -1.963], [-7.693, -4.442, -1.963], [-1.923, 5.552, -1.963], [-1.923, -1.11, -1.963], [-3.846, 0.0, -1.178], [-5.77, 3.331, -1.178], [-1.923, 3.331, -1.178], [-3.846, 6.662, -1.178], [-5.77, -3.331, -1.178], [-7.693, 0.0, -1.178], [-1.923, 9.993, -1.178], [-3.846, 0.0, 1.178], [-5.77, 3.331, 1.178], [-1.923, 3.331, 1.178], [-3.846, 6.662, 1.178], [-5.77, -3.331, 1.178], [-7.693, 0.0, 1.178], [-1.923, 9.993, 1.178], [-1.923, 1.11, 1.963], [-3.846, 4.442, 1.963], [-7.693, -2.221, 1.963], [-1.923, 7.773, 1.963], [-3.846, -2.221, 1.963], [-5.77, 1.11, 1.963], [-7.693, 4.442, 1.963], [-1.923, 1.11, 4.318], [-3.846, 4.442, 4.318], [-7.693, -2.221, 4.318], [-1.923, 7.773, 4.318], [-3.846, -2.221, 4.318], [-5.77, 1.11, 4.318], [-7.693, 4.442, 4.318], [-7.693, -4.442, 5.104], [-1.923, 5.552, 5.104], [-5.77, -1.11, 5.104], [-7.693, 2.221, 5.104], [-1.923, -1.11, 5.104], [-3.846, 2.221, 5.104], [-5.77, 5.552, 5.104], [-3.8, 2.331, 7.379], [-1.918, 5.501, 7.44], [-7.705, -4.505, 7.462], [-1.933, -1.001, 7.48], [-5.836, -1.197, 7.485], [-5.784, 5.567, 7.504], [-7.66, 2.176, 7.496], [-3.782, 6.735, 8.142], [-3.969, 0.175, 8.192], [-5.708, 3.322, 8.286], [-7.737, -0.072, 8.337], [-9.559, 3.294, 8.403], [-1.881, 3.287, 8.409], [-5.86, -3.45, 8.433], [-3.96, -2.122, 9.654], [-8.753, -0.216, 10.546], [-5.031, 3.143, 10.563], [-8.37, -2.828, 10.593], [-2.474, 2.174, 10.575], [-4.461, 0.419, 10.568], [-3.444, 7.148, 10.577], [-7.949, -5.315, 10.631], [-9.296, 2.169, 10.609], [-6.293, -1.042, 10.643], [-7.352, 3.856, 10.67], [-5.386, 5.492, 10.766], [-5.96, -3.64, 11.611], [-6.89, 1.411, 12.034], [-2.08, -0.383, 12.014], [-3.029, 4.761, 12.043], [-4.012, 1.945, 12.52], [-7.822, -1.368, 12.576], [-8.864, 3.593, 12.653], [-5.036, 6.952, 12.679], [-1.127, 2.508, 13.158], [-4.928, -0.882, 13.142], [-5.956, 4.194, 13.19], [-2.096, 7.48, 13.266], [-2.574, -1.675, 14.858], [-5.441, 1.657, 14.871], [-4.495, -3.336, 14.849], [-4.016, 5.817, 14.854], [-3.061, 0.832, 14.878], [-6.891, -2.503, 14.878], [-7.357, -0.016, 14.894], [-3.533, 3.326, 14.889], [-1.607, 4.99, 14.906], [-6.423, -4.99, 14.93], [-7.851, 2.485, 14.929], [-0.654, -0.007, 14.929], [-5.93, 4.173, 16.618], [-2.104, 7.482, 16.639], [-4.955, -0.854, 16.609], [-1.129, 2.495, 16.617], [-2.084, -0.278, 17.22], [-5.951, -3.63, 17.224], [-3.044, 4.693, 17.228], [-6.893, 1.377, 17.224], [-4.015, 1.929, 17.779], [-7.858, -1.411, 17.797], [-4.981, 6.917, 17.797], [-8.826, 3.594, 17.814], [-1.615, 1.09, 19.535], [-5.453, -2.233, 19.53], [-2.573, 6.094, 19.535], [-6.423, 2.764, 19.528], [-3.054, 8.589, 19.536], [-6.905, 5.266, 19.535], [-2.089, 3.591, 19.535], [-5.941, 0.258, 19.524], [-3.536, -0.571, 19.525], [-7.384, -3.897, 19.54], [-4.493, 4.428, 19.534], [-8.345, 1.089, 19.535], [-4.022, 1.927, 21.251], [-7.856, -1.398, 21.275], [-4.98, 6.929, 21.27], [-8.821, 3.598, 21.276], [-2.094, 7.488, 21.852], [-5.941, 4.14, 21.826], [-1.137, 2.478, 21.827], [-4.975, -0.844, 21.847], [-2.106, -0.311, 22.438], [-5.94, -3.615, 22.445], [-3.048, 4.703, 22.431], [-6.906, 1.357, 22.438]]}}, {"contact_face": "(111)", "contact_strains_percent": [-5.2, -5.2], "area_angstrom2": 89.7, "formula": "Mo52Si107Zr34", "electron_barrier_eV": 0.22, "hole_barrier_eV": 0.9, "interface_energy_J_per_m2": -0.1, "rough_electron_barriers_at_the_semiconductors_upper_and_lower_faces_from_the_field_in_its_middle_eV": [0.15, 0.28], "depth_of_the_deepest_atom_whose_bonding_differs_from_the_bulks_angstrom": 4.0, "k_mesh": [4, 4, 1], "largest_force_eV_per_angstrom": 0.051, "relaxation_settled": true, "thickest_mixed_layer_angstrom": 2.5, "contact_atoms": 86, "contact_atoms_over_3.6_angstrom_from_the_semiconductors": 54, "structure_from_the_learned_potential": {"lattice_angstrom": [[-1.923, 9.993, 0.0], [-7.693, -6.662, 0.0], [-2.524, -8.032, 39.5]], "species": ["Mo", "Mo", "Mo", "Mo", "Mo", "Mo", "Mo", "Mo", "Mo", "Mo", "Mo", "Mo", "Zr", "Zr", "Zr", "Zr", "Si", "Mo", "Si", "Mo", "Mo", "Mo", "Zr", "Zr", "Si", "Si", "Si", "Si", "Si", "Si", "Si", "Si", "Si", "Zr", "Zr", "Si", "Si", "Si", "Si", "Si", "Si", "Si", "Si", "Si", "Si", "Si", "Si", "Si", "Si", "Si", "Si", "Si", "Si", "Si", "Si", "Si", "Si", "Si", "Si", "Si", "Si", "Si", "Si", "Si", "Si", "Si", "Si", "Si", "Si", "Si", "Si", "Si", "Si", "Si", "Si", "Si", "Si", "Si", "Si", "Si", "Si", "Si", "Si", "Si", "Si", "Si", "Si", "Si", "Si", "Si", "Si", "Si", "Si", "Si", "Si", "Si", "Si", "Si", "Si", "Si", "Si", "Si", "Si", "Si", "Si", "Si", "Si", "Si", "Si", "Si", "Si", "Si", "Si", "Si", "Si", "Si", "Si", "Si", "Si", "Si", "Si", "Zr", "Zr", "Si", "Si", "Si", "Si", "Si", "Si", "Si", "Si", "Si", "Si", "Zr", "Zr", "Zr", "Zr", "Mo", "Mo", "Mo", "Mo", "Zr", "Zr", "Zr", "Zr", "Mo", "Mo", "Mo", "Mo", "Mo", "Mo", "Mo", "Mo", "Mo", "Mo", "Mo", "Mo", "Zr", "Zr", "Zr", "Zr", "Mo", "Mo", "Mo", "Mo", "Zr", "Zr", "Zr", "Zr", "Mo", "Mo", "Mo", "Mo", "Mo", "Mo", "Mo", "Mo", "Mo", "Mo", "Mo", "Mo", "Zr", "Zr", "Zr", "Zr", "Mo", "Mo", "Mo", "Mo", "Zr", "Zr", "Zr", "Zr"], "cartesian_positions_angstrom": [[-4.988, -3.521, -14.914], [-1.173, -0.17, -14.902], [-2.599, 7.259, -14.9], [-4.527, 5.608, -14.891], [-8.375, 2.269, -14.869], [-5.503, -1.017, -14.838], [-7.428, -2.698, -14.792], [-6.466, 3.926, -14.811], [-2.146, 4.751, -14.784], [-3.594, 0.658, -14.786], [-1.694, 2.301, -14.762], [-5.996, 1.448, -14.743], [-6.896, -5.207, -13.235], [-3.009, -1.82, -13.182], [-4.178, 3.16, -13.061], [-7.966, -0.206, -13.049], [-2.171, 8.673, -12.67], [-5.821, -2.621, -12.569], [-5.914, 5.413, -12.562], [-3.221, 6.035, -12.5], [-1.964, 0.84, -12.385], [-7.319, 2.638, -12.314], [-5.054, 0.22, -11.899], [-1.18, 3.531, -11.698], [-7.525, -6.236, -10.761], [-6.503, -3.955, -10.53], [-3.278, 2.075, -10.683], [-6.824, -1.475, -10.658], [-1.521, 5.956, -10.58], [-5.586, 2.669, -10.568], [-7.437, 0.937, -10.495], [-2.714, -0.428, -10.491], [-3.282, 7.546, -10.485], [-4.104, -2.666, -10.225], [-3.836, 4.714, -10.102], [-1.886, 3.312, -8.5], [-7.688, -6.621, -8.376], [-3.801, -0.062, -8.331], [-5.894, -3.411, -8.215], [-7.706, 0.11, -8.266], [-5.744, 3.319, -8.252], [-3.882, 6.694, -8.183], [-7.755, -2.176, -7.487], [-1.909, 1.13, -7.512], [-5.711, 1.096, -7.466], [-1.948, 7.852, -7.463], [-7.699, 4.383, -7.449], [-3.782, 4.395, -7.434], [-3.921, -2.25, -7.426], [-7.693, -2.221, -5.104], [-1.923, 7.773, -5.104], [-5.77, 1.11, -5.104], [-7.693, 4.442, -5.104], [-1.923, 1.11, -5.104], [-3.846, 4.442, -5.104], [-3.846, -2.221, -5.104], [-5.77, -1.11, -4.318], [-7.693, 2.221, -4.318], [-3.846, 2.221, -4.318], [-5.77, 5.552, -4.318], [-7.693, -4.442, -4.318], [-1.923, 5.552, -4.318], [-1.923, -1.11, -4.318], [-5.77, -1.11, -1.963], [-7.693, 2.221, -1.963], [-3.846, 2.221, -1.963], [-5.77, 5.552, -1.963], [-7.693, -4.442, -1.963], [-1.923, 5.552, -1.963], [-1.923, -1.11, -1.963], [-3.846, 0.0, -1.178], [-5.77, 3.331, -1.178], [-1.923, 3.331, -1.178], [-3.846, 6.662, -1.178], [-5.77, -3.331, -1.178], [-7.693, 0.0, -1.178], [-1.923, 9.993, -1.178], [-3.846, 0.0, 1.178], [-5.77, 3.331, 1.178], [-1.923, 3.331, 1.178], [-3.846, 6.662, 1.178], [-5.77, -3.331, 1.178], [-7.693, 0.0, 1.178], [-1.923, 9.993, 1.178], [-1.923, 1.11, 1.963], [-3.846, 4.442, 1.963], [-7.693, -2.221, 1.963], [-1.923, 7.773, 1.963], [-3.846, -2.221, 1.963], [-5.77, 1.11, 1.963], [-7.693, 4.442, 1.963], [-1.923, 1.11, 4.318], [-3.846, 4.442, 4.318], [-7.693, -2.221, 4.318], [-1.923, 7.773, 4.318], [-3.846, -2.221, 4.318], [-5.77, 1.11, 4.318], [-7.693, 4.442, 4.318], [-7.693, -4.442, 5.104], [-1.923, 5.552, 5.104], [-5.77, -1.11, 5.104], [-7.693, 2.221, 5.104], [-1.923, -1.11, 5.104], [-3.846, 2.221, 5.104], [-5.77, 5.552, 5.104], [-5.653, -1.034, 7.413], [-7.756, -4.5, 7.404], [-1.993, 5.44, 7.443], [-5.706, 5.503, 7.445], [-1.916, -1.181, 7.519], [-3.895, 2.285, 7.532], [-7.745, 2.308, 7.515], [-5.775, -3.336, 7.884], [-7.702, -0.016, 7.985], [-3.703, 0.103, 8.377], [-0.108, 0.008, 8.398], [-1.894, 3.225, 8.377], [-3.837, 6.571, 8.455], [-5.842, 3.387, 8.459], [-6.152, -3.844, 10.043], [-7.603, 0.79, 10.123], [-1.635, 5.354, 10.193], [-5.482, -0.928, 10.215], [-0.635, 0.023, 10.834], [-5.985, 4.161, 10.88], [-3.411, 0.71, 11.019], [-1.364, 2.836, 11.047], [-4.183, 5.885, 11.053], [-5.565, 1.592, 11.291], [-2.189, 7.678, 11.289], [-4.424, -3.146, 11.361], [-8.021, 2.65, 11.34], [-7.24, -2.338, 11.502], [-3.698, 3.418, 12.401], [-6.544, -4.909, 12.436], [-2.671, -1.532, 12.518], [-7.546, 0.129, 12.767], [-1.73, 1.192, 12.87], [-2.751, 6.17, 13.14], [-6.466, 2.939, 13.175], [-5.576, -2.086, 13.295], [-4.626, 0.627, 13.77], [-0.868, 3.977, 13.792], [-1.743, 9.001, 13.79], [-5.58, 5.664, 13.817], [-0.344, 1.493, 15.38], [-2.726, 2.295, 15.377], [-2.232, -0.158, 15.395], [-3.215, 4.804, 15.471], [-3.676, 7.332, 15.475], [-5.108, 3.143, 15.482], [-7.533, 4.005, 15.484], [-1.304, 6.485, 15.51], [-6.11, -3.517, 15.501], [-7.044, 1.502, 15.522], [-4.145, -1.837, 15.523], [-6.585, -1.014, 15.546], [-1.778, 9.003, 17.18], [-5.611, 5.649, 17.205], [-0.832, 3.96, 17.185], [-4.632, 0.659, 17.189], [-3.706, 3.432, 17.763], [-7.538, 0.09, 17.794], [-2.736, -1.575, 17.77], [-6.573, -4.89, 17.764], [-2.74, 6.205, 18.362], [-6.581, 2.881, 18.366], [-1.772, 1.209, 18.327], [-5.617, -2.131, 18.376], [-2.26, 3.703, 20.059], [-6.094, 0.376, 20.061], [-3.217, 8.701, 20.056], [-7.063, 5.368, 20.089], [-4.662, 4.544, 20.089], [-8.507, 1.213, 20.057], [-3.686, -0.465, 20.061], [-7.544, -3.799, 20.066], [-4.173, 2.046, 20.058], [-8.026, -1.293, 20.06], [-5.14, 7.029, 20.089], [-8.99, 3.707, 20.062], [-2.741, 6.209, 21.776], [-6.59, 2.881, 21.782], [-1.765, 1.198, 21.786], [-5.616, -2.138, 21.779], [-4.647, 0.643, 22.324], [-0.813, 3.991, 22.34], [-5.629, 5.64, 22.401], [-1.775, 8.967, 22.359], [-3.696, 3.428, 22.938], [-7.529, 0.112, 22.924], [-2.729, -1.587, 22.961], [-6.609, -4.922, 22.967]]}, "structure_relaxed_in_r2scan": {"lattice_angstrom": [[-1.923, 9.993, 0.0], [-7.693, -6.662, 0.0], [-2.519, -8.002, 39.546]], "species": ["Mo", "Mo", "Mo", "Mo", "Mo", "Mo", "Mo", "Mo", "Mo", "Mo", "Mo", "Mo", "Zr", "Zr", "Zr", "Zr", "Si", "Mo", "Si", "Mo", "Mo", "Mo", "Zr", "Zr", "Si", "Si", "Si", "Si", "Si", "Si", "Si", "Si", "Si", "Zr", "Zr", "Si", "Si", "Si", "Si", "Si", "Si", "Si", "Si", "Si", "Si", "Si", "Si", "Si", "Si", "Si", "Si", "Si", "Si", "Si", "Si", "Si", "Si", "Si", "Si", "Si", "Si", "Si", "Si", "Si", "Si", "Si", "Si", "Si", "Si", "Si", "Si", "Si", "Si", "Si", "Si", "Si", "Si", "Si", "Si", "Si", "Si", "Si", "Si", "Si", "Si", "Si", "Si", "Si", "Si", "Si", "Si", "Si", "Si", "Si", "Si", "Si", "Si", "Si", "Si", "Si", "Si", "Si", "Si", "Si", "Si", "Si", "Si", "Si", "Si", "Si", "Si", "Si", "Si", "Si", "Si", "Si", "Si", "Si", "Si", "Si", "Si", "Zr", "Zr", "Si", "Si", "Si", "Si", "Si", "Si", "Si", "Si", "Si", "Si", "Zr", "Zr", "Zr", "Zr", "Mo", "Mo", "Mo", "Mo", "Zr", "Zr", "Zr", "Zr", "Mo", "Mo", "Mo", "Mo", "Mo", "Mo", "Mo", "Mo", "Mo", "Mo", "Mo", "Mo", "Zr", "Zr", "Zr", "Zr", "Mo", "Mo", "Mo", "Mo", "Zr", "Zr", "Zr", "Zr", "Mo", "Mo", "Mo", "Mo", "Mo", "Mo", "Mo", "Mo", "Mo", "Mo", "Mo", "Mo", "Zr", "Zr", "Zr", "Zr", "Mo", "Mo", "Mo", "Mo", "Zr", "Zr", "Zr", "Zr"], "cartesian_positions_angstrom": [[-5.0, -3.528, -14.89], [-1.18, -0.181, -14.845], [-2.598, 7.261, -14.889], [-4.533, 5.602, -14.868], [-8.348, 2.28, -14.845], [-5.496, -1.035, -14.822], [-7.41, -2.72, -14.789], [-6.468, 3.913, -14.798], [-2.141, 4.745, -14.793], [-3.591, 0.644, -14.764], [-1.663, 2.291, -14.751], [-5.977, 1.439, -14.738], [-6.889, -5.218, -13.189], [-3.02, -1.85, -13.149], [-4.174, 3.169, -13.04], [-7.944, -0.213, -13.039], [-2.145, 8.639, -12.654], [-5.83, -2.616, -12.548], [-5.902, 5.423, -12.54], [-3.192, 6.005, -12.527], [-1.953, 0.851, -12.379], [-7.278, 2.634, -12.299], [-5.063, 0.246, -11.962], [-1.184, 3.583, -11.712], [-7.51, -6.364, -10.751], [-6.529, -3.994, -10.547], [-3.256, 2.078, -10.665], [-6.795, -1.466, -10.623], [-1.522, 5.976, -10.564], [-5.55, 2.626, -10.538], [-7.399, 0.907, -10.496], [-2.757, -0.402, -10.506], [-3.298, 7.578, -10.535], [-4.119, -2.616, -10.184], [-3.88, 4.723, -10.112], [-1.897, 3.326, -8.537], [-7.68, -6.628, -8.36], [-3.795, -0.051, -8.327], [-5.923, -3.393, -8.243], [-7.703, 0.099, -8.257], [-5.757, 3.335, -8.242], [-3.876, 6.703, -8.225], [-7.766, -2.175, -7.476], [-1.903, 1.143, -7.507], [-5.711, 1.105, -7.464], [-1.948, 7.843, -7.453], [-7.707, 4.407, -7.442], [-3.793, 4.394, -7.443], [-3.908, -2.251, -7.422], [-7.693, -2.221, -5.104], [-1.923, 7.773, -5.104], [-5.77, 1.11, -5.104], [-7.693, 4.442, -5.104], [-1.923, 1.11, -5.104], [-3.846, 4.442, -5.104], [-3.846, -2.221, -5.104], [-5.77, -1.11, -4.318], [-7.693, 2.221, -4.318], [-3.846, 2.221, -4.318], [-5.77, 5.552, -4.318], [-7.693, -4.442, -4.318], [-1.923, 5.552, -4.318], [-1.923, -1.11, -4.318], [-5.77, -1.11, -1.963], [-7.693, 2.221, -1.963], [-3.846, 2.221, -1.963], [-5.77, 5.552, -1.963], [-7.693, -4.442, -1.963], [-1.923, 5.552, -1.963], [-1.923, -1.11, -1.963], [-3.846, 0.0, -1.178], [-5.77, 3.331, -1.178], [-1.923, 3.331, -1.178], [-3.846, 6.662, -1.178], [-5.77, -3.331, -1.178], [-7.693, 0.0, -1.178], [-1.923, 9.993, -1.178], [-3.846, 0.0, 1.178], [-5.77, 3.331, 1.178], [-1.923, 3.331, 1.178], [-3.846, 6.662, 1.178], [-5.77, -3.331, 1.178], [-7.693, 0.0, 1.178], [-1.923, 9.993, 1.178], [-1.923, 1.11, 1.963], [-3.846, 4.442, 1.963], [-7.693, -2.221, 1.963], [-1.923, 7.773, 1.963], [-3.846, -2.221, 1.963], [-5.77, 1.11, 1.963], [-7.693, 4.442, 1.963], [-1.923, 1.11, 4.318], [-3.846, 4.442, 4.318], [-7.693, -2.221, 4.318], [-1.923, 7.773, 4.318], [-3.846, -2.221, 4.318], [-5.77, 1.11, 4.318], [-7.693, 4.442, 4.318], [-7.693, -4.442, 5.104], [-1.923, 5.552, 5.104], [-5.77, -1.11, 5.104], [-7.693, 2.221, 5.104], [-1.923, -1.11, 5.104], [-3.846, 2.221, 5.104], [-5.77, 5.552, 5.104], [-5.619, -1.054, 7.404], [-7.738, -4.504, 7.392], [-1.982, 5.416, 7.451], [-5.663, 5.48, 7.444], [-1.904, -1.194, 7.511], [-3.881, 2.271, 7.536], [-7.734, 2.299, 7.521], [-5.739, -3.373, 7.87], [-7.674, -0.046, 7.966], [-3.696, 0.078, 8.342], [-0.105, 0.012, 8.398], [-1.879, 3.192, 8.388], [-3.827, 6.581, 8.504], [-5.826, 3.368, 8.502], [-6.034, -3.92, 10.029], [-7.61, 0.804, 10.088], [-1.667, 5.374, 10.198], [-5.474, -0.899, 10.23], [-0.641, 0.051, 10.81], [-5.995, 4.229, 10.873], [-3.431, 0.703, 10.998], [-1.565, 2.883, 10.954], [-4.209, 5.916, 11.039], [-5.576, 1.632, 11.223], [-2.229, 7.726, 11.233], [-4.391, -3.103, 11.344], [-8.051, 2.656, 11.287], [-7.272, -2.422, 11.394], [-3.7, 3.481, 12.514], [-6.548, -4.91, 12.47], [-2.691, -1.503, 12.595], [-7.548, 0.098, 12.702], [-1.743, 1.222, 12.834], [-2.759, 6.217, 13.102], [-6.483, 2.962, 13.113], [-5.63, -2.082, 13.238], [-4.645, 0.656, 13.73], [-0.858, 3.98, 13.779], [-1.731, 9.008, 13.78], [-5.592, 5.701, 13.83], [-0.341, 1.496, 15.37], [-2.718, 2.309, 15.368], [-2.228, -0.151, 15.382], [-3.211, 4.824, 15.451], [-3.675, 7.35, 15.456], [-5.113, 3.157, 15.457], [-7.53, 4.004, 15.466], [-1.286, 6.491, 15.466], [-6.109, -3.512, 15.486], [-7.044, 1.517, 15.485], [-4.158, -1.816, 15.496], [-6.581, -1.003, 15.5], [-1.772, 8.997, 17.18], [-5.607, 5.662, 17.216], [-0.823, 3.971, 17.191], [-4.634, 0.664, 17.184], [-3.698, 3.442, 17.781], [-7.534, 0.107, 17.8], [-2.729, -1.564, 17.784], [-6.561, -4.884, 17.783], [-2.726, 6.224, 18.359], [-6.569, 2.895, 18.362], [-1.759, 1.222, 18.326], [-5.612, -2.112, 18.371], [-2.246, 3.713, 20.091], [-6.088, 0.387, 20.087], [-3.205, 8.718, 20.087], [-7.056, 5.38, 20.112], [-4.647, 4.551, 20.111], [-8.495, 1.222, 20.093], [-3.68, -0.447, 20.087], [-7.539, -3.783, 20.089], [-4.164, 2.051, 20.087], [-8.019, -1.28, 20.088], [-5.129, 7.049, 20.109], [-8.975, 3.715, 20.093], [-2.728, 6.223, 21.824], [-6.578, 2.891, 21.846], [-1.761, 1.206, 21.834], [-5.607, -2.124, 21.816], [-4.644, 0.666, 22.379], [-0.798, 3.999, 22.382], [-5.61, 5.664, 22.424], [-1.758, 8.996, 22.403], [-3.679, 3.44, 23.002], [-7.516, 0.124, 22.986], [-2.723, -1.558, 23.015], [-6.585, -4.894, 23.037]]}}], "notes_on_the_results": {"notes": ["in all of its cells the two crystals have mixed, so the interface isn't abrupt: the barrier there is that of the mixed layer found, and not of the contact's own crystal and face, and the interface energy includes the heat of that reaction, as far as this thin cell and short search let it go", "the search could add or remove atoms at the chemical potentials given, as if from a reservoir, and the interface energy includes what that gained; had the two crystals been their only source, with pure elements left over, the same cells would give 0.04 J/m², or less if those elements reacted in turn"]}, "run_times": ["structure search with the learned potential PET-MAD, 2 runs (193 to 194 atoms): 686 to 1,512 s each on 16 vCPUs (AMD EPYC, Intel Xeon).", "r²SCAN relaxation in our DFT code, 2 runs (193 to 194 atoms): 483 to 501 s each on 16 vCPUs (Intel Xeon).", "r²SCAN single point in our DFT code (194 atoms): 1,098 s on 60 vCPUs (Intel Xeon).", "r²SCAN single point in our DFT code (193 atoms): 225 s on 60 vCPUs (AMD EPYC)."]}